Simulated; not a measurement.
{"formula": "CsTa4S8", "space_group": "R-3m", "property": "Bader charges", "method": {"name": "r²SCAN+rVV10, with Bader's analysis of the density", "program": "our DFT code", "known_error": "In our tests on over 100 crystals, our DFT code's and VASP's mean charges of an element differed by 0.01 e in the median, and by about 0.3 e at most, in perchlorates, where our DFT code's match a calculation with all the electrons."}, "notes": ["A Bader charge is not an oxidation state: in a salt it's usually smaller, and in an alloy it also counts how the atoms share the space.", "Our own script averages the atoms' charges, and gives any maximum of the density on a bond between two like atoms of a non-metal or metalloid to those atoms.", "Electrons between the atoms, as in an electride, count as an atom's unless the density has a maximum there.", "The values leave out spin–orbit coupling."], "structure": {"cell": {"a": 6.752, "c": 26.27}, "sites": [["Cs", "3a", 0, 0, 0], ["Ta", "3b", 0, 0, 0.5], ["Ta", "9d", 0.5, 0, 0.5], ["S", "6c", 0, 0, 0.2248], ["S", "18h", 0.1658, 0.8342, 0.5578]], "relaxed_in": "r²SCAN+rVV10", "starting_structure": "a calculated one from the Alexandria database"}, "values": {"mean_charges_e": {"Cs": 0.88, "Ta": 1.92, "S": -1.07}, "mean_basin_volumes_Å3": {"Cs": 38.3, "Ta": 12.3, "S": 26.3}}, "ground_state": {"method": "r²SCAN+rVV10", "program": "our DFT code", "energy_above_hull_meV_per_atom": 92, "magnetic_order": "none"}, "notes_on_the_results": {"notes": ["The basins leave out 14% of the cell, where the density is under 0.001 electrons per bohr³."]}, "run_times": {"this_property": ["Our DFT code, r²SCAN+rVV10 single point with Bader charges (13 atoms, 320 k-points): 19 s on 16 vCPUs (Intel Xeon)."]}}